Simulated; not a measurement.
{"formula": "PbS2", "space_group": "Pnnm", "property": "relaxed structure and formation energy", "method": {"name": "r²SCAN+rVV10", "program": "dft", "known_error": "On compounds with a large volume per atom in our tests, it missed measured formation enthalpies by 0.06 eV per atom and volumes by 1.7% on average. Its competing phases and elements may have used any of our builds. Put on one zero, their energies agreed within 0.13 meV per atom in nine of ten, but about one magnetic run in fifty ended in another state."}, "notes": ["A learned potential took the relaxation's first steps, and DFT finished it. No distortion of lower symmetry was looked for, except any that an order of spins or orbitals brings, so the crystal may be unstable against one.", "The values with spin–orbit coupling rest on a further run, with no atom moved. All the others leave it out. In our tests on four compounds of Pb, formation energies lay 0.12 eV per atom below measured enthalpies on average without the coupling, and 0.03 below with it.", "The hull is built from a list of measured and predicted phases of these elements, in the same method. Most of those were relaxed by a learned potential and then loosely by DFT, which in a few left the potential's cell as it was.", "Without spin–orbit coupling, which lowers free atoms of Tl, Pb, Bi and Po, the cohesive energy is too high.", "The formation energy is relative to fcc Pb and orthorhombic S₈.", "With spin–orbit coupling a gap in r²SCAN+rVV10 is usually too narrow, so it needn't be nearer the real one than the gap without."], "caution": "Some of these results are doubtful; see the notes after them.", "values": {"formation_energy_eV_per_atom": -0.339, "energy_above_hull_meV_per_atom": 109, "cohesive_energy_eV_per_atom": 3.42, "band_gap_eV": 0.62, "gap_is_direct": false, "least_direct_gap_eV": 1.13, "density_g_per_cm3": 5.46, "volume_Å3_per_atom": 27.51, "magnetic_order": "none", "formation_energy_with_spin_orbit_eV_per_atom": -0.263, "band_gap_with_spin_orbit_eV": 0.51, "least_direct_gap_with_spin_orbit_eV": 0.71, "dimensions_of_bonding": 3, "is_polar": false, "nearest_neighbours_Å": {"S–S": 2.08, "Pb–S": 2.95}, "neighbours": {"Pb": "6 S (2 at 2.95 and 4 at 2.97 Å) [PbS₆ octahedron, angles 86 to 94°]", "S": "1 S at 2.08 Å and 3 Pb (1 at 2.95 and 2 at 2.97 Å)"}, "lowest_mixture_of_other_formulas": [{"formula": "PbS", "space_group": "Fm-3m", "share_of_atoms": 0.667, "formation_energy_eV_per_atom": -0.671, "structure_is_from": "the Materials Project"}, {"formula": "S", "share_of_atoms": 0.333}], "energy_above_that_mixture_meV_per_atom": 109}, "structure": {"cell": {"a": 5.369, "b": 7.07, "c": 4.348}, "sites": [["Pb", "2a", 0, 0, 0], ["S", "4g", 0.1446, 0.4023, 0]], "relaxed_in": "r²SCAN+rVV10", "before_relaxation": {"source": "a calculated one from the Open Quantum Materials Database", "space_group": "Pnnm", "cell": {"a": 5.447, "b": 7.069, "c": 4.431}, "sites": [["Pb", "2a", 0, 0, 0], ["S", "4g", 0.1474, 0.4062, 0]]}}, "notes_on_the_results": {"notes": ["With a gap as narrow as this crystal's, r²SCAN+rVV10 can put the wrong valley lowest, as it does in Ge.", "In a separate calculation of its elastic constants at 0 K, a strain lowered the structure's energy, so it came out mechanically unstable. These values are for it undistorted.", "Through its 6 S, Pb shares edges with 2 Pb, and corners with 8 Pb (Pb–S–Pb 113°).", "Another structure of this formula, one from the Materials Project in space group I4/mcm, lies 82 meV per atom below the crystal. That structure has a formation energy of −0.421 eV per atom and 23.4 Å³ per atom, and is listed with 6 atoms in its primitive cell. On its own mesh of k-points, that structure's gap is 0.7 eV in r²SCAN+rVV10 (a full calculation, which looks between those k-points, may find it up to 1 eV narrower, or closed).", "No moments survive from a start with parallel spins.", "The band gap is indirect, from Γ to a point near k = (0.44, 0, 0). The least direct gap lies at a point near k = (0.33, 0, 0.29). Here k is in the reciprocal axes of the conventional cell.", "Spin–orbit coupling narrows the gap in r²SCAN+rVV10 little, if at all. In our tests on such compounds of Pb, Bi or Po, that gap was typically 20 to 30% narrower than HSE06's, which may itself be too wide."]}, "run_times": {"relaxation_and_ground_state": ["The learned potential PET-MAD, first guess at the structure, which DFT may not use (6 atoms): 14 s on 4 vCPUs (AMD EPYC).", "r²SCAN+rVV10 single point, 2 runs (6 atoms, 72 k-points): 7 s and 10 s (spin-polarised) on 4 vCPUs (AMD EPYC).", "r²SCAN+rVV10 relaxation (6 atoms, 120 k-points, 7 steps): 13 s on 4 vCPUs (AMD EPYC).", "r²SCAN+rVV10 relaxation (6 atoms, 240 k-points, 5 steps): 9 s on 16 vCPUs (AMD EPYC).", "r²SCAN+rVV10 single point with band energies (6 atoms, 120 k-points, bands at 149 k-points): 7 s on 16 vCPUs (AMD EPYC).", "r²SCAN+rVV10 single point with band energies, 2 runs (6 atoms, 120 k-points): 6 s (bands at 7 k-points) and 7 s (bands at 36 k-points) on 4 vCPUs (AMD EPYC).", "r²SCAN+rVV10+SOC single point with band energies, 2 runs (6 atoms, 72 k-points): 6 s (bands at 15 k-points) and 6 s (with a search for the band edges over many further k-points) on 16 vCPUs (AMD EPYC).", "Together these used 11 vCPU-minutes."]}}